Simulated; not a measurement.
{"formula": "FeSe2", "space_group": "Pnnm", "property": "the elastic constants, and the bulk, shear and Young's moduli, in HSE06+D3", "method": {"name": "small strains in HSE06, starting from the crystal as relaxed in HSE06+D3", "program": "dft", "run_in": "HSE06+D3", "as_run": ["The DFT code strained the relaxed crystal in HSE06+D3. Its stresses are corrected for a coarse k-mesh by runs of r²SCAN+rVV10."], "in_general": "The crystal is relaxed in HSE06, with D3 dispersion if its ground state is in HSE06+D3 or has layers, chains or molecules, and strained slightly along each independent direction, in its magnetic order. Each cell's atoms are relaxed on a coarse k-mesh, and r²SCAN's change of stress on a fine one corrects for that, except in magnetic, correlated or nearly gapless insulators. The moduli are Hill's means at 0 K. The DFT code relaxes the crystal and each strained cell's atoms, and gives the stresses. Our own scripts combine them and fit the constants."}, "notes": ["The DFT code strained the relaxed crystal in HSE06+D3. Its stresses are corrected for a coarse k-mesh by runs of r²SCAN+rVV10."], "values": {"bulk_modulus_in_HSE06+D3_in_GPa": 124, "shear_modulus_in_HSE06+D3_in_GPa": 109, "Young's_modulus_in_HSE06+D3_in_GPa": 254}, "structure": {"cell": {"a": 4.692, "b": 5.698, "c": 3.552}, "sites": [["Fe", "2a", 0, 0, 0], ["Se", "4g", 0.2055, 0.3744, 0]], "relaxed_in": "HSE06+D3", "starting_structure": "a measured one from the Crystallography Open Database"}, "notes_on_the_results": {"notes": ["Elastic constants in GPa (atoms relaxed under strains of about 1%, x along a and y in the plane of a and b): C₁₁ = 272, C₁₂ = 37.8, C₁₃ = 77.3, C₂₂ = 320, C₂₃ = 27.8, C₃₃ = 243, C₄₄ = 80.4, C₅₅ = 116, C₆₆ = 132.", "A polycrystal, by Hill's mean: bulk modulus 124 GPa, shear modulus 109 GPa, Young's modulus 254 GPa, Poisson's ratio 0.16.", "Held at the hybrid's lattice and not its own, and with its atoms relaxed, r²SCAN+rVV10 gives a bulk modulus of 148 GPa and a shear modulus of 112 GPa."]}, "run_times": {"this_calculation": ["r²SCAN+rVV10 relaxation in a fixed cell for the elastic constants, 7 runs (6 atoms, 540 k-points): from 18 s to 45 s (both of those: 4 steps) on 16 vCPUs, summing to 3.5 min.", "HSE06+D3 relaxation in a fixed cell for the elastic constants, 6 runs (6 atoms, 72 k-points, 4 steps): 53 to 87 s each on 16 vCPUs, summing to 7.1 min.", "r²SCAN+rVV10 single point for the elastic constants, 12 runs (6 atoms): from 6 s (72 k-points) to 20 s (540 k-points) on 4 vCPUs (AMD EPYC), summing to 2.7 min.", "Together these used 3.0 vCPU-hours."]}}